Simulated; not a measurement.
{"formula": "Y8Ge5P", "space_group": "I-4", "property": "relaxed structure and formation energy", "method": {"name": "r²SCAN", "program": "dft", "known_error": "On alloys and other crystals with few anions or none in our tests, it missed measured formation enthalpies by 0.05 eV per atom and volumes by 1.5% on average. Its competing phases and elements may have used any of our builds. Put on one zero, their energies agreed within 0.13 meV per atom in nine of ten, but about one magnetic run in fifty ended in another state."}, "notes": ["A learned potential took the relaxation's first steps, and DFT finished it. No distortion of lower symmetry was looked for, except any that an order of spins or orbitals brings, so the crystal may be unstable against one.", "The hull is built from a list of measured and predicted phases of these elements, in the same method. Most of those were relaxed by a learned potential and then loosely by DFT, which in a few left the potential's cell as it was.", "In our tests the cohesive energies of 22 transition metals missed by 0.4 eV per atom on average, and a compound carries its elements' errors in proportion.", "The states at the Fermi level are averaged over about 0.1 eV.", "A label such as Y1 counts that element's sites, in the structure's order.", "Our list of phases has no other structure of this formula, so none was compared."], "values": {"formation_energy_eV_per_atom": -1.085, "energy_above_hull_meV_per_atom": 34, "cohesive_energy_eV_per_atom": 5.07, "band_gap_eV": 0.0, "states_at_fermi_level_per_eV_per_atom": 0.76, "unenhanced_sommerfeld_coefficient_mJ_per_K2_per_mol_of_atoms": 1.79, "density_g_per_cm3": 5.4, "volume_Å3_per_atom": 24.27, "magnetic_order": "none", "dimensions_of_bonding": 3, "is_polar": false, "nearest_neighbours_Å": {"Y–P": 2.84, "Y–Ge": 2.88}, "neighbours": {"Y1": "1 P at 2.84 Å, 5 Ge at 2.88 to 3.25 Å and 3 Y (2 at 3.44 and 1 at 3.50 Å)", "Y2": "5 Ge (1 at 2.88, 2 at 2.89 and 2 at 3.21 Å), 1 P at 3.23 Å and 3 Y (2 at 3.44 and 1 at 3.45 Å)", "Ge1": "8 Y (4 at 2.88 and 4 at 3.23 Å)", "Ge2": "8 Y at 2.88 to 3.25 Å", "P": "8 Y (4 at 2.84 and 4 at 3.23 Å)"}, "lowest_mixture_of_other_formulas": [{"formula": "Y4Ge3", "space_group": "I-43d", "share_of_atoms": 0.667, "formation_energy_eV_per_atom": -1.013, "structure_is_by_analogy": true}, {"formula": "Y5Ge3", "space_group": "P6_3/mcm", "share_of_atoms": 0.191, "formation_energy_eV_per_atom": -0.927, "structure_is_from": "the Materials Project"}, {"formula": "YP", "space_group": "Fm-3m", "share_of_atoms": 0.143, "formation_energy_eV_per_atom": -1.872, "structure_is_from": "the Materials Project"}], "energy_above_that_mixture_meV_per_atom": 34}, "structure": {"cell": {"a": 8.776, "c": 8.822}, "sites": [["Y", "8g", 0.0645, 0.1888, 0.3083], ["Y", "8g", 0.067, 0.3153, 0.9398], ["Ge", "2a", 0, 0, 0], ["Ge", "8g", 0.1251, 0.2498, 0.6243], ["P", "2c", 0, 0.5, 0.25]], "relaxed_in": "r²SCAN", "before_relaxation": {"source": "a calculated one from the Alexandria database", "space_group": "I-4", "cell": {"a": 8.789, "c": 8.838}, "sites": [["Y", "8g", 0.065, 0.189, 0.3076], ["Y", "8g", 0.0675, 0.3165, 0.941], ["Ge", "2a", 0, 0, 0], ["Ge", "8g", 0.1245, 0.2497, 0.6246], ["P", "2c", 0, 0.5, 0.25]]}}, "notes_on_the_results": {"notes": ["The formation energy is relative to hcp Y (ferromagnetic in r²SCAN, unlike the real metal; the moments lower that metal by about 40 meV per Y atom), diamond Ge and black P (measured enthalpies usually start from red P or else from white P, which lies higher).", "Weak moments appear on a coarse mesh of k-points, but the finest leaves only a net 0.37 μB in its cell of 14 atoms, which counts as a trace."]}, "run_times": {"relaxation_and_ground_state": ["The learned potential PET-MAD, first guess at the structure, which DFT may not use (14 atoms): 12 s on 4 vCPUs (Intel Xeon).", "r²SCAN single point, 5 runs (14 atoms): from 17 s (96 k-points, light settings) to 48 s (96 k-points, spin-polarised, light settings) on 4 vCPUs, summing to 2.6 min.", "r²SCAN single point (14 atoms, 256 k-points, spin-polarised): 41 s on 16 vCPUs (AMD EPYC).", "r²SCAN relaxation (14 atoms, 108 k-points, spin-polarised, 4 steps): 30 s on 16 vCPUs (AMD EPYC).", "r²SCAN single point with band energies (14 atoms, 5×5×5 k-mesh, bands at 128 k-points): 23 s on 16 vCPUs (AMD EPYC).", "Together these used 36 vCPU-minutes."]}}